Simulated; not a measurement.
{"formula": "Zn4OF6", "space_group": "P4_2/nmc", "property": "Seebeck coefficient against doping and temperature", "of": {"carriers": "holes"}, "method": {"name": "Boltzmann equation at a constant relaxation time, on HSE06's bands with spin–orbit coupling, as our own script fitted them to its levels and r²SCAN's", "program": "The DFT code and BoltzTraP2 26.3.1", "known_error": "In our only tests with gaps over 1 eV in r²SCAN, on three oxides and TiCoSb, whose gaps reach 2.2 eV, it fell short of all 14 measured coefficients, typically by a third."}, "notes": ["BoltzTraP2 interpolated the bands from 102 k-points that symmetry leaves distinct, and misses further points near the edges by about 2 meV.", "Each mass is that of one parabolic band with as many holes and the same conductivity or Seebeck coefficient.", "The values without an axis are for grains of all orientations side by side.", "While one sign of carrier conducts, the coefficient depends on how the relaxation time changes with energy, and not on its length. The second set of values has scattering in proportion to the density of states, which in doped crystals missed measurements by more, nearly always falling short, and sometimes had the wrong sign.", "Doping only moves the Fermi level in the static crystal's bands, which is crude at 10²¹ per cm³. Phonon drag and polarons are left out, and whether the crystal can be so doped or so heated isn't calculated.", "The remaining notes are on the crystal's structure and ground state.", "The gap of a halide in r²SCAN is typically 25 to 35% too narrow, by our tests."], "caution": "Some of these results are doubtful; see the notes after them.", "structure": {"origin_choice": 2, "cell": {"a": 6.864, "c": 5.067}, "sites": [["Zn", "8g", 0.25, 0.5067, 0.0523], ["O", "2a", 0.75, 0.25, 0.75], ["F", "4d", 0.25, 0.25, 0.3989], ["F", "8f", 0.5427, 0.4573, 0.25]], "relaxed_in": "r²SCAN", "starting_structure": "a guess, made by putting other elements into another crystal's structure, and relaxing or resizing it with learned potentials"}, "values": {"net_doping_per_cm3": [1e+18, 1e+19, 1e+20, 1e+21], "seebeck_coefficient_microvolt_per_K": {"300 K": [771, 572, 375, 189], "600 K": [845, 647, 448, 252], "900 K": [881, 682, 484, 286]}, "seebeck_coefficient_with_scattering_by_density_of_states_microvolt_per_K": {"300 K": [699, 500, 304, 126], "600 K": [802, 604, 406, 214], "900 K": [855, 657, 459, 264]}, "seebeck_coefficient_by_axis_microvolt_per_K": {"a": {"300 K": [783, 585, 388, 199], "600 K": [853, 655, 456, 259], "900 K": [887, 689, 490, 292]}, "c": {"300 K": [742, 544, 347, 162], "600 K": [819, 621, 423, 226], "900 K": [856, 657, 459, 261]}}, "conductivity_over_relaxation_time_1e18_per_ohm_m_s": {"300 K": [0.0061, 0.061, 0.6, 5.5], "600 K": [0.0041, 0.041, 0.4, 3.8], "900 K": [0.0031, 0.031, 0.31, 3.0]}, "conductivity_over_relaxation_time_by_axis_1e18_per_ohm_m_s": {"a": {"300 K": [0.0064, 0.064, 0.64, 6.0], "600 K": [0.0046, 0.046, 0.46, 4.4], "900 K": [0.0037, 0.037, 0.37, 3.6]}, "c": {"300 K": [0.0055, 0.055, 0.54, 4.4], "600 K": [0.0029, 0.029, 0.29, 2.7], "900 K": [0.002, 0.02, 0.2, 1.9]}}, "fermi_level_below_the_valence_band_top_eV": {"300 K": [-0.17, -0.11, -0.05, 0.02], "600 K": [-0.4, -0.28, -0.17, -0.04], "900 K": [-0.65, -0.48, -0.3, -0.11]}, "conductivity_mass_in_electron_masses": {"300 K": [4.6, 4.6, 4.7, 5.2], "600 K": [6.9, 6.9, 7.0, 7.3], "900 K": [9.0, 9.0, 9.0, 9.4]}, "seebeck_mass_in_electron_masses": {"300 K": [8.6, 8.6, 8.6, 8.7], "600 K": [7.6, 7.6, 7.6, 7.4], "900 K": [6.7, 6.7, 6.7, 6.5]}, "highest_power_factor_over_relaxation_time_1e10_W_per_m_K2_s": {"300 K": 20, "600 K": 24, "900 K": 25}, "doping_at_that_power_factor_per_cm3": {"300 K": 1e+21, "600 K": 1e+21, "900 K": 1e+21}, "seebeck_coefficient_at_that_power_factor_microvolt_per_K": {"300 K": 189, "600 K": 252, "900 K": 286}, "gap_of_these_bands_eV": 5.17}, "ground_state": {"method": "r²SCAN", "program": "dft", "energy_above_hull_meV_per_atom": 41, "magnetic_order": "none"}, "notes_on_the_results": {"notes": ["The bands are r²SCAN's, corrected by a fit to HSE06's own levels at 37 k-points. Near the edges the fit misses a point that is left out of it by about 5 meV, on average.", "The bands have a gap of 5.17 eV, against a gap of 3.56 eV in r²SCAN with spin–orbit coupling.", "Within 0.3 eV of their top, the valence bands have maxima at M (one valley, shared by 2 bands), at Z (one valley, 0.07 eV lower), at R (2 valleys, 0.12 eV lower), at a point near k = (0.35, 0, 0.5) (4 valleys, 0.18 eV lower) and further off at other points. Here k is in the reciprocal axes of the conventional cell. Near the valence band's top the fit misses one of HSE06's own levels by 30 meV, so a valley there may be only the fit's, and the holes' masses and coefficients may be well off. Valleys with a barrier of under 15 meV between them count as one.", "The highest power factor is sought among the dopings of 10¹⁷ to 10²¹ per cm³ that give the coefficient the carriers' own sign, and leave the Fermi level within 0.5 eV of the gap. At 300, 600 and 900 K it is still rising at one of those limits.", "The remaining notes are on the crystal's structure and ground state.", "Learned potentials relaxed some other structures of this formula and put them higher, and DFT didn't calculate them, so one may still be lower."]}, "run_times": {"this_property": ["r²SCAN+SOC single point with band energies, 6 runs (22 atoms, 48 k-points): from 15 s (bands at 5 k-points) to 36 s (bands at 43 k-points) on 16 vCPUs (Intel Xeon), summing to 2.5 min.", "Gaussian-process model of a hybrid's correction to the bands, 3 runs: 1 to 2 s each on 4 vCPUs (AMD EPYC), summing to 5 s.", "HSE06+SOC single point with band energies, 3 runs (22 atoms, 16 k-points, light settings): from 1.9 min to 2.1 min (both of those: bands at 9 k-points) on 32 vCPUs (Intel Xeon), summing to 6.1 min.", "BoltzTraP2, band interpolation and Boltzmann transport (22 atoms, 10 bands, 102 irreducible k-points): 5 s on 4 vCPUs (AMD EPYC).", "BoltzTraP2, band interpolation and search for valleys (22 atoms, 10 bands, 102 irreducible k-points): 3 s on 4 vCPUs (AMD EPYC).", "Together these used 3.9 vCPU-hours."]}}